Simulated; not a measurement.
{"formula": "LiSr3TaO6", "space_group": "R-3c", "property": "electronic permittivity and Born charges", "method": {"name": "HSE06 perturbation theory, with the ions held, on the structure from r²SCAN", "program": "dft", "known_error": "In our tests of HSE06 on 19 crystals without moments, the electronic permittivity was typically 2% from the measured one, and at worst 35% too low."}, "notes": ["The indices and the reflectance, at normal incidence, hold well below the gap and above the vibrations, and the polarisability is by Clausius and Mossotti's relation. A single permittivity is a mean over directions, and the single index and the reflectance follow from the mean electronic permittivity. The principal indices are listed lowest first, and the birefringence is their spread.", "Tensors have x along a and y in the plane of a and b, and a Born tensor is that of the atom at its site's listed position, with a row for each direction of the field.", "The structure's stability wasn't tested in HSE06.", "The values leave out spin–orbit coupling.", "The remaining notes are on the crystal's structure and ground state.", "In a wide-gap oxide of Ti, V, Nb, Ta, Mo or W, the gap in r²SCAN is typically 0 to 15% below the measured edge of absorption, by our tests."], "values": {"electronic_permittivity": 3.52, "refractive_index": 1.88, "principal_refractive_indices": [1.86, 1.884, 1.884], "birefringence": 0.024, "reflectance_below_the_gap": 0.093, "electronic_polarisability_Å3_per_formula_unit": 16.9, "electronic_permittivity_tensor": [[3.55, 0, 0], [0, 3.55, 0], [0, 0, 3.46]], "born_charges_e": [{"site": "Li", "mean": 1.05, "tensor": [[0.81, 0, 0], [0, 0.81, 0], [0, 0, 1.54]]}, {"site": "Sr", "mean": 2.52, "tensor": [[2.54, 0, 0], [0, 2.67, 0.34], [0, 0.33, 2.35]]}, {"site": "Ta", "mean": 6.0, "tensor": [[6.1, 0.07, 0], [-0.07, 6.1, 0], [0, 0, 5.81]]}, {"site": "O", "mean": -2.44, "tensor": [[-2.06, 0.5, -0.38], [0.43, -2.85, 0.84], [-0.38, 0.86, -2.4]]}]}, "structure": {"cell": {"a": 9.81, "c": 11.176}, "sites": [["Li", "6a", 0, 0, 0.25], ["Sr", "18e", 0.3521, 0, 0.25], ["Ta", "6b", 0, 0, 0], ["O", "36f", 0.0246, 0.1761, 0.3957]], "relaxed_in": "r²SCAN", "starting_structure": "a calculated one from the Materials Project"}, "ground_state": {"method": "r²SCAN", "program": "dft", "energy_above_hull_meV_per_atom": 0, "magnetic_order": "none"}, "run_times": {"this_property": ["HSE06 single point (22 atoms, 3×3×3 k-mesh): 15 s on 16 vCPUs (AMD EPYC).", "HSE06 DFPT permittivity and Born charges with their ground state (22 atoms, 3×3×3 k-mesh, further k-points of its own for the field's response): 38 s on 32 vCPUs (AMD EPYC).", "Together these used 24 vCPU-minutes."]}}